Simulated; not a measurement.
{"formula": "BaAu2GaAl", "space_group": "I-4m2", "property": "relaxed structure and formation energy", "method": {"name": "r²SCAN", "program": "our DFT code", "known_error": "On alloys and other crystals with few anions or none in our tests, it missed measured formation enthalpies by 0.05 eV per atom and volumes by 1.5% on average. Its competing phases and elements may have used any of our builds. Put on one zero, their energies agreed within 0.13 meV per atom in nine of ten, but about one magnetic run in fifty ended in another state."}, "notes": ["A learned potential took the relaxation's first steps, and DFT finished it. No distortion of lower symmetry was looked for, except any that an order of spins or orbitals brings, so the crystal may be unstable against one.", "The values with spin–orbit coupling rest on a further run, with no atom moved. All the others leave it out. In our tests on six compounds, our DFT code and VASP differed by 0.01 eV per atom on average in the coupling's effect on the formation energy.", "The hull is built from a list of measured and predicted phases of these elements, in the same method. Most of those were relaxed by a learned potential and then loosely by DFT, which in a few left the potential's cell as it was.", "In our tests the cohesive energies of 22 transition metals missed by 0.4 eV per atom on average, and a compound carries its elements' errors in proportion.", "The states at the Fermi level are averaged over about 0.1 eV.", "The formation energy is relative to bcc Ba, fcc Au, α-Ga and fcc Al.", "Our list of phases has no other structure of this formula, so none was compared."], "values": {"formation_energy_eV_per_atom": -0.631, "energy_above_hull_meV_per_atom": 56, "cohesive_energy_eV_per_atom": 3.69, "band_gap_eV": 0.0, "states_at_fermi_level_per_eV_per_atom": 0.54, "unenhanced_sommerfeld_coefficient_mJ_per_K2_per_mol_of_atoms": 1.28, "density_g_per_cm3": 8.97, "volume_Å3_per_atom": 23.24, "magnetic_order": "none", "formation_energy_with_spin_orbit_eV_per_atom": -0.652, "band_gap_with_spin_orbit_eV": 0.0, "states_at_fermi_level_with_spin_orbit_per_eV_per_atom": 0.56, "dimensions_of_bonding": 3, "is_polar": false, "nearest_neighbours_Å": {"Au–Al": 2.61, "Au–Ga": 2.61, "Ba–Au": 3.55}, "neighbours": {"Ba": "8 Au at 3.55 Å, 4 Ga at 3.64 Å and 4 Al at 3.64 Å", "Au": "2 Ga at 2.61 Å, 2 Al at 2.61 Å, 1 Au at 3.09 Å and 4 Ba at 3.55 Å", "Ga": "4 Au at 2.61 Å, 4 Al at 3.19 Å and 4 Ba at 3.64 Å", "Al": "4 Au at 2.61 Å, 4 Ga at 3.19 Å and 4 Ba at 3.64 Å"}, "lowest_mixture_of_other_formulas": [{"formula": "BaAu3Al2", "space_group": "Pnma", "share_of_atoms": 0.6, "formation_energy_eV_per_atom": -0.714, "structure_is_by_analogy": true}, {"formula": "BaAuGa3", "space_group": "Cmcm", "share_of_atoms": 0.25, "formation_energy_eV_per_atom": -0.594, "structure_is_by_analogy": true}, {"formula": "BaAuGa", "space_group": "P2_13", "share_of_atoms": 0.15, "formation_energy_eV_per_atom": -0.738, "structure_is_from": "OQMD"}], "energy_above_that_mixture_meV_per_atom": 56}, "structure": {"cell": {"a": 4.514, "c": 11.406}, "sites": [["Ba", "2a", 0, 0, 0], ["Au", "4e", 0, 0, 0.3645], ["Ga", "2c", 0, 0.5, 0.25], ["Al", "2d", 0, 0.5, 0.75]], "relaxed_in": "r²SCAN", "before_relaxation": {"source": "a calculated one from the Alexandria database", "space_group": "I-4m2", "cell": {"a": 4.547, "c": 11.479}, "sites": [["Ba", "2a", 0, 0, 0], ["Au", "4e", 0, 0, 0.3677], ["Ga", "2c", 0, 0.5, 0.25], ["Al", "2d", 0, 0.5, 0.75]]}}, "notes_on_the_results": {"notes": ["No lower state came from starting with parallel spins."]}, "run_times": {"relaxation_and_ground_state": ["The learned potential PET-MAD, first guess at the structure, which DFT may not use (5 atoms): 9 s on 4 vCPUs (Intel Xeon).", "Our DFT code, r²SCAN single point, 5 runs (5 atoms): from 6 s (256 k-points, light settings) to 13 s (256 k-points, spin-polarised, light settings) on 4 vCPUs, summing to 47 s.", "Our DFT code, r²SCAN relaxation (5 atoms, 400 k-points, 5 steps): 23 s on 4 vCPUs (Intel Xeon).", "Our DFT code, r²SCAN single point with band energies (5 atoms, 400 k-points, bands at 172 k-points): 34 s on 4 vCPUs (Intel Xeon).", "Our DFT code, r²SCAN single point with density of states (5 atoms, 147 k-points, 1,176-point k-mesh for the density of states): 22 s on 4 vCPUs (Intel Xeon).", "Our DFT code, r²SCAN+SOC single point with density of states (5 atoms, 147 k-points, 1,176-point k-mesh for the density of states): 15 s on 16 vCPUs (Intel Xeon).", "Together these used 13 vCPU-minutes."]}}